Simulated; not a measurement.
{"formula": "Zr3Fe2Co", "space_group": "Cmmm", "property": "magnetocrystalline anisotropy and orbital moments", "method": {"name": "r²SCAN with spin–orbit coupling, in the projected form, by second variation, summed by tetrahedra", "program": "dft", "known_error": "On 20 ferromagnetic metals in our tests, given their measured structures and orders, it had the measured easy direction for 16 and the anisotropy constant within a factor of two for 10, but another order can reverse its sign. r²SCAN has no unique form for spins that can tilt. On 60 random magnets with small cells, in the DFT code but with smearing, older PAW data and coarser k-meshes, the spin–orbit part in its multicollinear form, which we trust less, differed from the projected form's by a median of 21%, and had the other sign for 6. In the projected form, second variation came within 10% of self-consistent runs for 56 of the 58 of those that had both."}, "notes": ["The anisotropy field is 2K/M, the magnetic hardness is √(K/μ₀M²), and the bound on the energy product is for a coercivity as large as that field.", "The anisotropy is for 0 K, and includes the dipolar energy. We haven't tested the orbital moments against measurements.", "An element's sites are numbered as they come in the structure.", "The remaining notes are on the crystal's structure and ground state.", "r²SCAN puts the magnetic metals Cr, Fe and Co too low in energy beside many of their compounds, so one that has been made can seem unstable, most of all where that element is among its competing phases.", "r²SCAN can give a metal moments that are too large, or that the real one lacks, and can choose the wrong order."], "values": {"anisotropy_constant_MJ_per_m3": 0.22, "anisotropy_energy_meV_per_magnetic_atom": 0.046, "easy_axis": "c", "hard_axis": "b", "direction_is_clear_of_the_k_point_error": true, "anisotropy_field_T": 2.6, "magnetic_hardness_parameter": 2.45, "bound_on_the_energy_product_kJ_per_m3": 9, "spin_magnetisation_T": 0.22, "orbital_moments_μB": {"spins along c": {"Zr1": -0.018, "Zr2": -0.019, "Fe": 0.036, "Co": 0.054}, "spins along a": {"Zr1": -0.017, "Zr2": -0.019, "Fe": 0.035, "Co": 0.053}}}, "structure": {"cell": {"a": 4.528, "b": 13.582, "c": 3.197}, "sites": [["Zr", "2a", 0, 0, 0], ["Zr", "4i", 0, 0.3321, 0], ["Fe", "4j", 0, 0.1657, 0.5], ["Co", "2c", 0.5, 0, 0.5]], "relaxed_in": "r²SCAN", "starting_structure": "a calculated one from the Alexandria database"}, "ground_state": {"method": "r²SCAN", "program": "dft", "energy_above_hull_meV_per_atom": 78, "magnetic_order": "ferromagnetic"}, "notes_on_the_results": {"notes": ["Spin–orbit coupling is added to the collinear state by second variation. In r²SCAN the spin moments within atomic spheres are Zr1 −0.41, Zr2 −0.46, Fe 1.59, Co 1.39 μB. The magnetic atoms are taken to be those of Fe and Co.", "The easiest direction is c. Spins along a cost 0.046 meV per magnetic atom more, and along b, the hardest, 0.056. The barrier between the first two is K = 0.223 MJ/m³, to within about 0.055 from the k-points and how they are summed.", "In meV per magnetic atom, the energy along a less that along c is made of +0.0369 from spin–orbit coupling in second variation with smearing, +0.0084 from removing the smearing and +0.0004 from the dipolar fields between the atoms (without a sample's shape). Half the change in each element's spin–orbit energy is Zr +0.0120, Fe +0.0233, Co +0.0007. That splits what two elements cause together equally between them, and would add up to the first part if second order were exact.", "Orbital moments are means over a site's atoms, projected on orthogonalised (Löwdin) atomic orbitals, in second variation, and positive where parallel to the atom's spin.", "The dipolar part is summed over the spin density of the run without spin–orbit coupling. It leaves out each atom's field on itself, taking an atom to be all the points that lie nearest to it.", "In its projected form, r²SCAN sees the spin density only along the direction that is being tested, so a tilt of the spins away from that direction has no exchange field.", "The finest k-mesh has 3,072 points. The directions' energies are summed on it by tetrahedra, which have no smearing but converge more slowly with the k-mesh. The density, the spin and orbital moments and the elements' shares have a Gaussian smearing of 0.1 eV. The PAW data and the cutoff, of 561 eV, are the defaults of the DFT code."]}, "run_times": {"this_property": ["r²SCAN single point (6 atoms, 384 k-points, spin-polarised): 23 s on 4 vCPUs (Intel Xeon).", "NumPy and SciPy, dipolar sum over the spin density: 3 s on 4 vCPUs (Intel Xeon).", "r²SCAN single point with force-theorem magnetic anisotropy, continued from the converged state (6 atoms, 384 k-points, 3,072-point k-mesh for the non-self-consistent bands, spin-polarised): 2.7 min on 4 vCPUs (Intel Xeon).", "Together these used 13 vCPU-minutes."]}}